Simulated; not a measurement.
{"formula": "Ba2NiTe2F2", "space_group": "P-4m2", "property": "a calculation that gave no result", "of": {"calculation": "magnetocrystalline anisotropy", "settings": {"functional": "r2SCAN", "self-consistent": false}}, "method": {"name": "magnetocrystalline anisotropy, for the crystal as relaxed in r²SCAN", "program": "dft"}, "caution": "The crystal's structure or ground state is in some doubt; see the notes after the results.", "structure": {"cell": {"a": 4.48, "c": 8.71}, "sites": [["Ba", "2g", 0, 0.5, 0.3336], ["Ni", "1a", 0, 0, 0], ["Te", "2g", 0, 0.5, 0.8664], ["F", "1c", 0.5, 0.5, 0.5], ["F", "1d", 0, 0, 0.5]], "relaxed_in": "r²SCAN", "starting_structure": "a calculated one from the Open Quantum Materials Database"}, "ground_state": {"method": "r²SCAN", "program": "dft", "energy_above_hull_meV_per_atom": 65, "magnetic_order": "antiferromagnetic"}, "notes_on_the_results": {"notes": ["The anisotropy is not settled, since spin–orbit coupling cants the spins or mixes the levels too strongly for second variation to hold. Second variation gives K = −0.041 MJ/m³, which isn't given as a value. Spin–orbit coupling is added to the collinear state by second variation. In r²SCAN the spin moments within atomic spheres are Ni ±0.57 μB. The finest k-mesh has 864 points, with 191 empty bands and a smearing of 0.1 eV.", "The remaining notes are on the crystal's structure and ground state.", "Only some starts reach its moments, and DFT often gives such a metal moments that the real one lacks, so this one's may not be real."]}, "run_times": {"this_calculation": ["r²SCAN single point with force-theorem magnetic anisotropy, 2 runs (14 atoms, 108 k-points, spin-polarised): 70 s and 3.0 min (864-point k-mesh for the non-self-consistent bands) on 16 vCPUs.", "pymatgen, Ewald sums of magnetic dipoles: 1 s on 4 vCPUs (AMD EPYC).", "Together these used 67 vCPU-minutes."]}}